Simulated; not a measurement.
{"subject": "Segregation of P in place of Al to the coincidence interface of NiAl(110) with Si-terminated 3C-SiC(111)", "series": ["Guests in place of Al at the coincidence interface of NiAl(110) with Si-terminated 3C-SiC(111), in which the guest changes", "P in place of Al at the interfaces of NiAl (CsCl type), in which the other material or the faces that meet changes"], "method": "Plane-wave PAW r²SCAN, at a cutoff of 480 eV, with no spin–orbit coupling, zero-point energy or entropy. The periodic cell has 232 sites and one guest for every 1.16 nm² of the interface, 8.1 Å from its images. Its size is fixed, and its second interface, whose atoms are held, is 12.2 Å away across the NiAl. The learned potential PET-MAD proposed forms at the interface from 82 starts. r²SCAN relaxed 7 of those forms, mostly the likeliest to be lowest. The perfect crystal, in a cell of 128 sites, was searched likewise. Throughout, the perfect crystal included, the guest replaces one Al atom. It may prefer another sort of site, which isn't compared here. A guest beside a vacancy wasn't tried, and a large one may lie lower there. Nor was it tried on the sites of the SiC or inside that, where it may lie lower. Relaxations ran to 0.015 eV/Å, looser than the program's default, on 3 k-points with a Gaussian smearing of 0.25 eV. Each energy is a single point on 22 k-points, at a smearing of 0.15 eV, with a search for lower electronic states, extrapolated to no smearing. In those the program solves a few k-points and interpolates to the rest, which isn't its default, and the search's trials take a coarser mesh. The other cells' meshes are about as dense. The other methods are such single points on r²SCAN's lowest structures, scaled to their own volume of NiAl: PBEsol (390 eV, lengths × 0.9993) and RPBE (390 eV, lengths × 1.0186). Neighbours are an element's atoms up to 1.25 times as far as its nearest. A segregation energy is a form's energy less that of the guest's lowest form in the perfect crystal, so a negative one means that the interface binds it. Whether the guest would dissolve or precipitate isn't tested.", "known_errors": "In our tests on 6 cases at interfaces, twice the area moved the lowest segregation energy by 0.04 eV on average (8% of the mean size, and at most 0.11 eV), and the change in the work of separation by 0.07 eV on average (8% of the mean size, and at most 0.18 eV). Harder searches on other potentials found a form over 0.05 eV lower, in the bulk or at the interface, in none of 20 random cases, and on the faces in 4 of 20. None of those tests had a compound wire or SiO2. ", "lab_check": "Too few measurements could be compared to pass or fail our segregation energies at interfaces. Against the only one, a loosely measured enthalpy at Al's interface with Al₂O₃, r²SCAN bound the guest too weakly, by 57% of the measured size.", "clean_interface": {"method": "r²SCAN", "surface_cells_of_wire_and_partner": [10, 14], "angle_between_their_shortest_lattice_vectors_deg": 10.9, "wire_strain_percent": 0, "partner_principal_strains_percent": [1.4, -0.6], "wire_thickness_A": 12.2, "partner_thickness_A": 10.4, "wire_atoms_in_a_full_layer": 20, "wire_atoms_added_at_the_interface": 0, "wires_outer_layers": [{"atoms": 20, "spacing_from_the_partners_first_layer_A": 2.3}], "pairs_across_the_interface": {"Al-C": {"shortest_A": 3.08}, "Al-Si": {"shortest_A": 2.46, "within_2.78_A": {"pairs_per_nm2": 5.2, "mean_A": 2.58}}, "Ni-C": {"shortest_A": 2.21, "within_2.4_A": {"pairs_per_nm2": 0.9, "mean_A": 2.21}}, "Ni-Si": {"shortest_A": 2.33, "within_2.82_A": {"pairs_per_nm2": 11.2, "mean_A": 2.45}}}, "work_of_separation_J_m2": 3.04, "work_of_adhesion_against_a_perfect_face_J_m2": 3.04, "work_of_parting_one_layer_within_the_wire_J_m2": 3.46, "found_by": "learned potentials' searches over translations and the number of the wire's formula units, with the lowest forms relaxed in r²SCAN. The orientation and termination were chosen, and the interface was kept sharp."}, "in_the_perfect_crystal": [{"form": "in place of Al", "r²SCAN": {"site_without_the_guest": {"neighbours": "8 Ni at a mean 2.48 Å and 6 Al at a mean 2.86 Å", "Voronoi_volume_A3": 11.7}, "guest_to_neighbours_A": {"Ni": [2.36, 2.36, 2.36, 2.36, 2.36, 2.36, 2.36, 2.36], "Al": [2.93, 2.93, 2.93, 2.93, 2.93, 2.93]}, "guest_Voronoi_volume_A3": 10.6, "largest_move_of_the_host_A": 0.12, "guest_Bader_charge_e": -0.57, "guest_Hirshfeld_moment_muB": 0.0}, "PBEsol": {"guest_Hirshfeld_moment_muB": 0.0}, "RPBE": {"guest_Hirshfeld_moment_muB": 0.0}}], "at_the_interface": [{"form": "in place of Al, 1.2 Å from the plane", "such_places_per_nm2": 0.86, "r²SCAN": {"site_without_the_guest": {"neighbours": "6 Ni at a mean 2.53 Å, 1 Si at a mean 2.46 Å and 4 Al at a mean 2.86 Å", "Voronoi_volume_A3": 13.5}, "guest_to_neighbours_A": {"Ni": [2.3, 2.3, 2.43, 2.47, 2.5, 2.56], "Si": [2.35], "Al": [2.87, 2.91, 3.02, 3.03]}, "guest_Voronoi_volume_A3": 12.6, "largest_move_of_the_host_A": 0.25, "guest_Bader_charge_e": -0.91, "guest_Hirshfeld_moment_muB": 0.0, "segregation_energy_eV": -1.26}, "PBEsol": {"guest_Hirshfeld_moment_muB": 0.0}, "RPBE": {"guest_Hirshfeld_moment_muB": 0.0}}, {"form": "in place of Al, 1.2 Å from the plane (the roomiest site)", "such_places_per_nm2": 0.86, "r²SCAN": {"site_without_the_guest": {"neighbours": "6 Ni at a mean 2.53 Å, 1 Si at a mean 2.47 Å, 4 Al at a mean 2.86 Å and 3 C at a mean 3.55 Å", "Voronoi_volume_A3": 13.5}, "guest_to_neighbours_A": {"Ni": [2.27, 2.33, 2.38, 2.43, 2.61, 2.62], "Si": [2.36], "Al": [2.93, 2.94, 2.95, 3.01]}, "guest_Voronoi_volume_A3": 12.7, "largest_move_of_the_host_A": 0.26, "guest_Bader_charge_e": -0.89, "guest_Hirshfeld_moment_muB": 0.0, "segregation_energy_eV": -1.18}}, {"form": "in place of Al, 1.2 Å from the plane", "such_places_per_nm2": 0.86, "r²SCAN": {"site_without_the_guest": {"neighbours": "6 Ni at a mean 2.48 Å, 2 Si at a mean 2.90 Å, 4 Al at a mean 2.84 Å and 3 C at a mean 3.63 Å", "Voronoi_volume_A3": 13.1}, "guest_to_neighbours_A": {"Ni": [2.3, 2.31, 2.39, 2.42, 2.47, 2.51], "Si": [2.4], "Al": [2.82, 2.85, 3.06, 3.07]}, "guest_Voronoi_volume_A3": 12.3, "largest_move_of_the_host_A": 0.31, "guest_Bader_charge_e": -0.89, "guest_Hirshfeld_moment_muB": 0.0, "segregation_energy_eV": -0.85}}, {"form": "in place of Al, 1.2 Å from the plane", "such_places_per_nm2": 0.86, "r²SCAN": {"site_without_the_guest": {"neighbours": "6 Ni at a mean 2.46 Å, 3 Si at a mean 3.00 Å, 4 Al at a mean 2.86 Å and 3 C at a mean 3.54 Å", "Voronoi_volume_A3": 13.1}, "guest_to_neighbours_A": {"Ni": [2.15, 2.17, 2.26, 2.27, 2.31, 2.69], "Al": [2.69, 2.84, 2.94, 3.03]}, "guest_Voronoi_volume_A3": 11.9, "largest_move_of_the_host_A": 0.28, "guest_Bader_charge_e": -0.52, "guest_Hirshfeld_moment_muB": 0.0, "segregation_energy_eV": -0.77}}, {"form": "in place of Al, 1.2 Å from the plane", "such_places_per_nm2": 0.86, "r²SCAN": {"site_without_the_guest": {"neighbours": "6 Ni at a mean 2.45 Å, 4 Al at a mean 2.84 Å and 3 Si at a mean 2.99 Å", "Voronoi_volume_A3": 13.0}, "guest_to_neighbours_A": {"Ni": [2.23, 2.25, 2.25, 2.25, 2.26, 2.55], "Al": [2.74, 2.78, 2.93, 2.96], "Si": [3.02, 3.2, 3.2]}, "guest_Voronoi_volume_A3": 11.8, "largest_move_of_the_host_A": 0.23, "guest_Bader_charge_e": -0.58, "guest_Hirshfeld_moment_muB": 0.0, "segregation_energy_eV": -0.77}}, {"form": "in place of Al, 1.2 Å from the plane", "such_places_per_nm2": 0.86, "r²SCAN": {"site_without_the_guest": {"neighbours": "6 Ni at a mean 2.50 Å, 2 Si at a mean 2.92 Å, 4 Al at a mean 2.82 Å and 2 C at a mean 3.49 Å", "Voronoi_volume_A3": 13.3}, "guest_off_that_site_A": 0.4, "guest_to_neighbours_A": {"Ni": [2.26, 2.33, 2.37, 2.42, 2.61, 2.61], "Si": [2.37], "Al": [2.88, 2.97, 2.98, 2.99]}, "guest_Voronoi_volume_A3": 12.7, "largest_move_of_the_host_A": 0.98, "guest_Bader_charge_e": -0.89, "guest_Hirshfeld_moment_muB": 0.0, "segregation_energy_eV": -0.64}}, {"form": "in place of Al, 3.2 Å from the plane (the tightest site)", "such_places_per_nm2": 0.86, "r²SCAN": {"site_without_the_guest": {"neighbours": "8 Ni at a mean 2.46 Å and 6 Al at a mean 2.86 Å", "Voronoi_volume_A3": 11.5}, "guest_to_neighbours_A": {"Ni": [2.29, 2.3, 2.31, 2.33, 2.33, 2.34, 2.37, 2.44], "Al": [2.89, 2.91, 2.91, 2.93, 2.95, 2.96]}, "guest_Voronoi_volume_A3": 10.4, "largest_move_of_the_host_A": 0.14, "guest_Bader_charge_e": -0.54, "guest_Hirshfeld_moment_muB": 0.0, "segregation_energy_eV": -0.23}}], "lowest_form": {"segregation_energy_eV": {"r²SCAN": -1.26, "PBEsol": -1.04, "RPBE": -1.05}, "agreement": "The methods agree on the sign. In r²SCAN, PBEsol and RPBE the interface binds the guest. They span 0.22 eV, or 17% of the largest."}, "cohesion": {"method": "The cell is parted between its two materials by 13 Å of vacuum, with a dipole correction, and relaxed. The change in the work of separation is the guest's energy on the faces less that in its lowest form at the interface (Rice and Wang's measure), so a positive one strengthens it and a negative one embrittles it. This is ideal brittle parting, with no plasticity, and it matters only as far as the guest gathers there. r²SCAN relaxed 4 of the potential's forms on the faces. The two materials stay joined at the cell's second interface.", "lab_check": "This sort missed its lab check, of the sign of a guest's effect on adhesion. With the guest in the lowest form that counted on either face, r²SCAN (in some cases r²SCAN+rVV10) had the right sign in 12 of 13 cases where it lowers a measured adhesion, and in 6 of 11 where it raises one (3 of 11 before we found values on oxides' faces unsound, and stopped counting them). With the guest kept on the wire's face those were 9 of 13 and 9 of 11. Most of the measurements are loose, and a bare face can be far more reactive than a real one.", "doubts": ["Some of these results are doubtful; see the notes after them."], "with_the_guest_on_the_face_of_the_wire": {"form": "in place of Al, 0.2 Å beneath the outermost plane of the face of NiAl", "r²SCAN": {"site_without_the_guest": {"neighbours": "6 Ni at a mean 2.50 Å and 4 Al at a mean 2.89 Å"}, "guest_to_neighbours_A": {"Ni": [2.35, 2.35, 2.35, 2.35, 2.35, 2.36], "Al": [2.87, 2.87, 2.92, 2.92]}, "largest_move_of_the_host_A": 0.13, "guest_Bader_charge_e": -0.61, "guest_Hirshfeld_moment_muB": 0.0, "change_in_work_function_eV": -0.01, "segregation_energy_eV": -1.12}, "PBEsol": {"guest_Hirshfeld_moment_muB": 0.0}, "RPBE": {"guest_Hirshfeld_moment_muB": 0.0}, "change_in_work_of_separation_eV_per_guest": {"r²SCAN": 0.14, "PBEsol": 0.09, "RPBE": 0.0}, "at_this_coverage": {"r²SCAN": {"J_m2": 0.02, "percent_of_the_clean_work": 0.6}}, "agreement": "In r²SCAN and PBEsol it raises the work of separation of the interface. In RPBE the value is within 0.05 eV of zero. They span 0.14 eV, or 100% of the largest."}, "with_the_guest_on_the_face_of_the_other_material": {"form": "1.7 Å beyond the outermost plane of the face of SiC, with one Al site left empty on the other face", "r²SCAN": {"site_without_the_guest": {"neighbours": "6 Ni at a mean 2.51 Å and 4 Al at a mean 2.88 Å"}, "guest_to_neighbours_A": {"Si": [2.37, 2.37, 2.38], "C": [3.04, 3.05, 3.05]}, "largest_move_of_the_host_A": 0.16, "guest_Bader_charge_e": -1.11, "guest_Hirshfeld_moment_muB": 0.04, "change_in_work_function_eV": 0.04, "segregation_energy_eV": -0.63}, "PBEsol": {"guest_Hirshfeld_moment_muB": 0.06}, "RPBE": {"guest_Hirshfeld_moment_muB": 0.05}, "change_in_work_of_separation_eV_per_guest": {"r²SCAN": 0.64, "PBEsol": 0.49, "RPBE": -0.07}, "at_this_coverage": {"r²SCAN": {"J_m2": 0.09, "percent_of_the_clean_work": 2.9}}, "agreement": "The methods disagree on the sign. In RPBE it lowers the work of this parting, which isn't the easiest. In r²SCAN and PBEsol it raises the work of this parting, which isn't the easiest. They span 0.71 eV, or 111% of the largest."}, "notes_on_the_results": {"doubts": ["In r²SCAN, PBEsol and RPBE, on the faces, the cell without the guest is magnetic, and the guest can change its moments."]}}, "structure": {"about": "The lowest form at the interface, relaxed in r²SCAN, in Å, from the guest outwards. The interface is normal to z.", "cell": [[0.0, 8.099, 0.0], [-14.318, 0.0, 0.0], [-0.861, 0.556, 22.527]], "atoms": "P 0.00 0.00 0.00; Ni -1.31 -0.09 -1.89; Ni 1.38 -0.13 -1.84; Si -0.20 0.05 2.34; Ni -1.34 2.03 -0.03; Ni 1.51 1.95 -0.08; Ni 1.31 -2.13 -0.03; Ni -1.50 -2.08 -0.10; Al 0.05 1.97 -2.09; Al -2.91 -0.07 -0.12; Al 3.02 -0.10 -0.07; Al 0.05 -2.17 -2.11; C 1.14 -1.11 2.94; C 0.14 1.77 2.94; C -1.92 -0.52 2.86; Si 1.82 2.34 2.22; Si 0.83 -2.84 2.23; Si 2.84 -0.52 2.33; Si -2.22 -2.28 2.16; Si -1.23 2.88 2.24; Al 0.06 3.96 -0.10; Al -2.82 1.93 -2.05; Al 0.08 -0.12 -4.05; Al 2.96 1.87 -2.06; Si -3.32 0.68 2.27; Al -2.83 -2.11 -2.12; Al 2.96 -2.15 -1.98; C 3.19 1.23 2.94; C -0.87 -3.45 2.87; Ni -4.19 2.01 0.16; Ni 1.54 3.93 -2.10; Ni -1.37 1.92 -4.10; Ni -1.40 3.98 -2.12; Ni 1.51 1.91 -4.08; Ni -4.26 -0.14 -2.15; C -2.92 2.37 2.97; Ni -4.34 -2.08 -0.09; Ni -1.37 -2.16 -4.13; Ni 1.53 -2.19 -4.07; Al -2.81 3.99 -0.14; Ni 4.43 -0.15 -2.07; Al 2.96 3.90 -0.09; Ni 4.52 1.87 -0.13; Al -2.76 -0.12 -4.10; Al 2.92 -0.15 -4.05; Ni 4.46 -2.29 0.10; Si 1.15 -1.10 4.83; Si 0.14 1.79 4.82; Si -1.92 -0.52 4.78; C 4.20 -1.68 2.97; C 2.18 4.10 2.88; Si 4.85 1.79 2.18; C -3.93 -2.87 2.84; Si 3.90 -3.39 2.27; C 1.50 0.64 5.44; Al 0.06 3.92 -4.11; Al -5.70 -0.15 -0.14; C -0.56 -1.68 5.43; C -5.02 0.06 2.87; C -1.56 1.21 5.44; Al 5.88 -0.17 -0.13; Si 3.20 1.23 4.81; Si -0.89 -3.42 4.78; Si -4.29 3.44 2.26; Si -5.28 -1.70 2.21; Si -2.93 2.37 4.83; Ni -4.20 1.88 -4.13; Ni -4.24 3.99 -2.14; Ni 4.44 3.87 -2.09; Al -5.59 1.90 -2.09; Ni -1.34 -0.15 -6.13; Ni 4.38 1.88 -4.09; Ni -4.22 -2.13 -4.16; Ni 1.52 -0.13 -6.11; Ni 4.39 -2.16 -4.04; Al -2.81 3.92 -4.16; Al 0.08 1.88 -6.11; Al 2.98 3.92 -4.08; C 2.51 -2.26 5.45; Si 5.88 -1.12 2.33; Al -5.70 -2.16 -2.09; Al 0.10 -2.15 -6.11; C 0.48 3.54 5.43; Al 5.86 1.87 -2.13; Al 5.86 -2.19 -2.01; C -3.62 -1.10 5.38; Si 4.21 -1.68 4.84; Si 2.18 4.11 4.79; Si -3.95 -2.84 4.76; Si -6.40 1.24 2.19; Al -5.66 3.93 -0.14; C 6.23 0.64 2.88; Si -5.00 0.06 4.77; C 5.24 3.52 2.89; Al -5.63 -0.13 -4.18; Al 2.95 1.89 -6.09; Al -2.77 1.89 -6.17; Al 5.89 3.86 -0.12; C 4.56 0.07 5.43; Al 2.96 -2.14 -6.10; Al -2.78 -2.16 -6.17; C 3.54 2.97 5.43; Al 5.80 -0.14 -4.15; Ni -6.97 1.81 -0.09; C -2.59 4.12 5.42; C -6.01 2.94 2.91; C -4.64 1.80 5.41; Ni -7.05 -0.10 -2.20; Ni -4.19 -0.15 -6.17; Ni -7.09 -2.24 0.69; Si 1.50 0.64 7.33; Ni 1.52 -4.18 -6.06; Ni 4.37 -0.11 -6.15; Si -0.55 -1.67 7.34; Ni -1.36 -4.17 -6.15; Si -1.57 1.22 7.32; Si 6.25 0.64 4.78; C -7.01 -2.25 2.89; Si 5.24 3.53 4.79; C -0.20 0.07 7.95; Al -5.63 3.92 -4.21; Si 2.52 -2.25 7.36; Si 0.48 3.55 7.32; Al 0.13 -0.16 -8.15; Al 5.84 3.92 -4.16; Si -3.62 -1.08 7.29; Si -6.01 2.95 4.80; C 5.59 -2.83 5.42; Ni -7.04 3.84 -2.19; Si 6.95 4.09 2.32; C 2.87 -0.50 7.95; Ni 1.55 1.91 -8.12; C 1.84 2.40 7.94; Ni -1.27 1.85 -8.22; C 0.82 -2.82 8.00; C -5.66 -3.40 5.39; C -2.26 -2.24 7.94; C -1.22 2.98 7.95; Al -5.60 1.90 -6.20; Ni -1.31 -2.22 -8.18; Ni 7.27 1.88 -4.15; Ni 7.24 -2.14 -4.10; Ni 1.50 -2.17 -8.18; C -3.27 0.65 7.92; C -6.69 -0.51 5.39; Al -2.73 -0.18 -8.17; Ni -4.21 -4.16 -6.26; Si 4.57 0.08 7.31; Ni 4.39 -4.19 -6.13; Si 3.55 2.97 7.32; Al 2.92 -0.11 -8.15; Al -5.67 -2.16 -6.19; Al 5.82 1.90 -6.15; Al 5.80 -2.15 -6.15; Si -2.60 4.12 7.31; Si -7.03 -2.25 4.80; Si -4.64 1.80 7.31; C 6.61 2.38 5.41; Al 0.12 -4.20 -8.06; Ni 4.37 1.95 -8.13; Ni -4.14 1.87 -8.29; Ni -4.22 -2.18 -8.22; C 3.88 -3.40 7.97; C 4.91 1.83 7.93; Ni 7.24 -0.11 -6.16; Ni 4.32 -2.10 -8.21; Al 2.93 -4.15 -8.05; Si 5.59 -2.82 7.32; Al -2.73 -4.22 -8.25; C -5.32 -1.65 7.90; C -4.30 3.56 7.92; Si -5.67 -3.40 7.29; Si -0.22 0.09 9.84; Si -6.69 -0.50 7.28; C 5.94 -1.07 7.90; Al -5.63 -0.13 -8.19; Al 5.78 -0.09 -8.16; Si 6.61 2.39 7.30; Ni -1.28 -0.34 -10.09; C -6.34 1.24 7.91; Si 1.84 2.39 9.81; Si 2.90 -0.46 9.84; Al 0.21 1.79 -10.14; Si -2.28 -2.23 9.84; Si 0.82 -2.82 9.93; Si -1.26 2.99 9.84; Si -3.28 0.64 9.83; Ni 1.54 -0.14 -10.27; Ni 7.25 -4.20 -6.24; Al 0.11 -2.20 -10.30; C 1.18 -1.04 10.50; C 0.14 1.82 10.49; C -1.90 -0.50 10.47; Al -2.62 1.77 -10.23; Al 2.97 1.94 -10.15; Al 2.88 -2.09 -10.18; Al -2.77 -2.26 -10.24; Al 5.79 -4.13 -8.21; Al -5.63 -4.18 -8.31; Ni -4.15 -0.25 -10.11; Ni 1.55 -4.19 -9.98; Ni 4.33 0.07 -10.10; Ni -1.05 -4.26 -10.09; C 3.22 1.27 10.46; C -2.95 2.40 10.36; C -0.92 -3.36 10.53; Ni 7.27 1.91 -8.21; Si 4.94 1.80 9.82; Ni 7.19 -2.13 -8.26; Si 3.91 -3.40 9.89; Si -5.33 -1.64 9.79; Si -4.30 3.56 9.82; C 4.26 -1.64 10.38; Si 5.95 -1.05 9.79; C -4.97 0.08 10.41; C -3.99 -2.78 10.48; C 2.19 4.11 10.58; C -7.36 4.13 7.93; Ni 4.15 -4.13 -10.05; Si -6.33 1.22 9.81; Al -5.58 1.87 -10.22; Ni -4.03 -4.28 -10.28; Al 5.66 -2.05 -10.21; Al 5.81 2.02 -10.16; Al -5.73 -2.10 -10.23; C 6.30 0.66 10.40; C 5.29 3.55 10.51; C -5.99 2.98 10.41; Ni 7.19 -0.02 -10.11; C -7.03 -2.23 10.42; Si -7.34 4.12 9.83; Ni 7.12 -4.09 -10.27"}, "run_times": ["relaxations with the learned potential PET-MAD, which propose the guest's sites, 3 runs (128 to 232 atoms): 53 to 799 s each on 16 vCPUs (AMD EPYC, Intel Xeon).", "r²SCAN relaxation, 12 runs (128 to 232 atoms): 86 to 2,106 s each on 8 vCPUs (AMD EPYC, Intel Xeon).", "r²SCAN single point, with a search for lower electronic states, in the DFT code, 3 runs (128 to 232 atoms): 30 to 196 s each on one H200.", "r²SCAN single point, with a search for lower electronic states, in the DFT code, 9 runs (128 to 232 atoms): 319 to 1,724 s each on 16 vCPUs (AMD EPYC, Intel Xeon).", "PBEsol stresses of the perfect crystal, for its lattice, in the DFT code (2 atoms): 5 s on 16 vCPUs (AMD EPYC).", "PBEsol single point, with a search for lower electronic states, in the DFT code (128 atoms): 114 s on 16 vCPUs (AMD EPYC).", "PBEsol single point, with a search for lower electronic states, in the DFT code, 3 runs (128 to 232 atoms): 18 to 26 s each on one H200.", "RPBE stresses of the perfect crystal, for its lattice, in the DFT code (2 atoms): 7 s on 16 vCPUs (AMD EPYC).", "RPBE single point, with a search for lower electronic states, in the DFT code (128 atoms): 119 s on 16 vCPUs (AMD EPYC).", "RPBE single point, with a search for lower electronic states, in the DFT code, 3 runs (128 to 232 atoms): 18 to 26 s each on one H200.", "PBEsol single point, with a search for lower electronic states, in the DFT code, 4 runs (232 atoms): 27 to 71 s each on one H100.", "RPBE single point, with a search for lower electronic states, in the DFT code, 4 runs (232 atoms): 22 to 58 s each on one H100.", "r²SCAN relaxation, 2 runs (232 atoms): 18 to 28 s each on one H200.", "r²SCAN relaxation, 8 runs (232 atoms): 17 to 24 s each on one H100.", "r²SCAN single point, with a search for lower electronic states, in the DFT code, 6 runs (232 atoms): 114 to 181 s each on one H100."]}